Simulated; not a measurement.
{"series": "A molecule parts over two of the surface's atoms (the etchant: HF; the surface: amorphous InGaZnO₄ with 6.9 OH per nm²; the atoms to which its halves are drawn: In and OH)", "what_changes": "the proton's relay", "about": "These values are gathered from the members' own records, and the series may have further members that aren't given here. A pair of members is compared in the methods that have both. The methods disagree on it if two put it in opposite orders, each by more than any stated margin, and it's otherwise too close to tell if one is within that margin. Signs are counted likewise. A percentage is null where the mean size is within the margin. Agreement between methods doesn't show that they're right.", "quantities": [{"quantity": "the adsorption energy, in eV", "methods_and_checks": ["Plane-wave PAW DFT on slabs in the DFT code, with no zero-point terms. A learned potential proposed the structures, r²SCAN+rVV10 converged them, and any other method is a single point on those. This sort of step hasn't been checked against measurements. Where 17 saddles from the same search were set against experiments, mostly for small molecules on silicon and metals, r²SCAN+rVV10's energy from the gas was off by 0.38 eV on average (70% of their mean size), and too low in 16. RPBE has no dispersion term, so can put a state that dispersion binds, as it does a large adsorbed molecule, far too high. The methods' agreement is therefore also counted without it."], "members": [{"member": "HF", "note": "Its own record lists a doubt. Its path starts with one bond already parted, for which no saddle was located. Its path starts after some of the surface's atoms have changed their bonds, whose barrier wasn't calculated.", "r²SCAN+rVV10": -1.6, "HSE06-D3(BJ)": -1.54, "rev-vdW-DF2": -1.52, "RPBE": -1.08, "ωB97M-V": -1.41}, {"member": "H₂O", "note": "Its own record lists a doubt. Its path starts with one bond already parted, for which no saddle was located. Its path starts after some of the surface's atoms have changed their bonds, whose barrier wasn't calculated.", "r²SCAN+rVV10": -1.83, "HSE06-D3(BJ)": -1.75, "rev-vdW-DF2": -1.75, "RPBE": -1.2, "ωB97M-V": -1.6}, {"member": "NH₃", "note": "Its own record lists a doubt. Its path starts with one bond already parted, for which no saddle was located.", "r²SCAN+rVV10": -1.59, "HSE06-D3(BJ)": -1.48, "rev-vdW-DF2": -1.54, "RPBE": -0.9, "ωB97M-V": -1.36}, {"member": "none", "note": "Its own record lists a doubt. Its path starts with one bond already parted, for which no saddle was located. Its path starts after some of the surface's atoms have changed their bonds, whose barrier wasn't calculated.", "r²SCAN+rVV10": -0.97, "HSE06-D3(BJ)": -0.94, "rev-vdW-DF2": -0.93, "RPBE": -0.67, "ωB97M-V": -0.83}], "agreement": {"margin": 0.03, "all methods but RPBE": {"on_each_member's_sign": {"agree": 4, "disagree": 0}, "on_each_pair's_order": {"agree": 5, "disagree": 0, "too_close_to_tell": 1}}, "all methods": {"on_each_member's_sign": {"agree": 4, "disagree": 0}, "on_each_pair's_order": {"agree": 5, "disagree": 0, "too_close_to_tell": 1}}, "HSE06-D3(BJ) against r²SCAN+rVV10": {"on_each_member's_sign": {"agree": 4, "disagree": 0}, "on_each_pair's_order": {"agree": 5, "disagree": 0, "too_close_to_tell": 1}, "mean_difference": 0.07, "mean_absolute_difference_as_percent_of_the_mean_size": 4.7, "mean_absolute_difference_in_changes_between_members_as_percent_of_their_mean_size": 10.0}, "rev-vdW-DF2 against r²SCAN+rVV10": {"on_each_member's_sign": {"agree": 4, "disagree": 0}, "on_each_pair's_order": {"agree": 5, "disagree": 0, "too_close_to_tell": 1}, "mean_difference": 0.0625, "mean_absolute_difference_as_percent_of_the_mean_size": 4.2, "mean_absolute_difference_in_changes_between_members_as_percent_of_their_mean_size": 5.8}, "ωB97M-V against r²SCAN+rVV10": {"on_each_member's_sign": {"agree": 4, "disagree": 0}, "on_each_pair's_order": {"agree": 5, "disagree": 0, "too_close_to_tell": 1}, "mean_difference": 0.198, "mean_absolute_difference_as_percent_of_the_mean_size": 13.2, "mean_absolute_difference_in_changes_between_members_as_percent_of_their_mean_size": 12.0}, "RPBE against r²SCAN+rVV10": {"on_each_member's_sign": {"agree": 4, "disagree": 0}, "on_each_pair's_order": {"agree": 5, "disagree": 0, "too_close_to_tell": 1}, "mean_difference": 0.535, "mean_absolute_difference_as_percent_of_the_mean_size": 35.7, "mean_absolute_difference_in_changes_between_members_as_percent_of_their_mean_size": 49.4}}}, {"quantity": "the reaction energy, in eV", "methods_and_checks": ["Plane-wave PAW DFT on slabs in the DFT code, with no zero-point terms. A learned potential proposed the structures, r²SCAN+rVV10 converged them, and any other method is a single point on those. This sort of step hasn't been checked against measurements. Where 17 saddles from the same search were set against experiments, mostly for small molecules on silicon and metals, r²SCAN+rVV10's energy from the gas was off by 0.38 eV on average (70% of their mean size), and too low in 16. RPBE has no dispersion term, so can put a state that dispersion binds, as it does a large adsorbed molecule, far too high. The methods' agreement is therefore also counted without it. A relay comes back unchanged, so it can't change this energy. Any differences here only show which forms of the surface and the product each case's search found."], "members": [{"member": "HF", "note": "Its own record lists a doubt. Its path starts after some of the surface's atoms have changed their bonds, whose barrier wasn't calculated.", "r²SCAN+rVV10": -0.44, "HSE06-D3(BJ)": -0.45, "rev-vdW-DF2": -0.46, "RPBE": -0.63, "ωB97M-V": -0.44}, {"member": "H₂O", "note": "Its own record lists a doubt. Its path starts after some of the surface's atoms have changed their bonds, whose barrier wasn't calculated.", "r²SCAN+rVV10": -0.44, "HSE06-D3(BJ)": -0.45, "rev-vdW-DF2": -0.45, "RPBE": -0.62, "ωB97M-V": -0.44}, {"member": "NH₃", "note": "Its own record lists a doubt. It's to the lowest product found. The path's own is -0.23 eV in r²SCAN+rVV10.", "r²SCAN+rVV10": -0.45, "HSE06-D3(BJ)": -0.46, "rev-vdW-DF2": -0.48, "RPBE": -0.7, "ωB97M-V": -0.45}, {"member": "none", "note": "Its own record lists a doubt. Its path starts after some of the surface's atoms have changed their bonds, whose barrier wasn't calculated.", "r²SCAN+rVV10": -0.44, "HSE06-D3(BJ)": -0.45, "rev-vdW-DF2": -0.46, "RPBE": -0.63, "ωB97M-V": -0.44}], "agreement": {"margin": 0.03, "all methods but RPBE": {"on_each_member's_sign": {"agree": 4, "disagree": 0}, "on_each_pair's_order": {"agree": 0, "disagree": 0, "too_close_to_tell": 6}}, "all methods": {"on_each_member's_sign": {"agree": 4, "disagree": 0}, "on_each_pair's_order": {"agree": 0, "disagree": 0, "too_close_to_tell": 6}}, "HSE06-D3(BJ) against r²SCAN+rVV10": {"on_each_member's_sign": {"agree": 4, "disagree": 0}, "on_each_pair's_order": {"agree": 0, "disagree": 0, "too_close_to_tell": 6}, "mean_difference": -0.01, "mean_absolute_difference_as_percent_of_the_mean_size": 2.3, "mean_absolute_difference_in_changes_between_members_as_percent_of_their_mean_size": null}, "rev-vdW-DF2 against r²SCAN+rVV10": {"on_each_member's_sign": {"agree": 4, "disagree": 0}, "on_each_pair's_order": {"agree": 0, "disagree": 0, "too_close_to_tell": 6}, "mean_difference": -0.02, "mean_absolute_difference_as_percent_of_the_mean_size": 4.5, "mean_absolute_difference_in_changes_between_members_as_percent_of_their_mean_size": null}, "ωB97M-V against r²SCAN+rVV10": {"on_each_member's_sign": {"agree": 4, "disagree": 0}, "on_each_pair's_order": {"agree": 0, "disagree": 0, "too_close_to_tell": 6}, "mean_difference": 0.0, "mean_absolute_difference_as_percent_of_the_mean_size": 0.0, "mean_absolute_difference_in_changes_between_members_as_percent_of_their_mean_size": null}, "RPBE against r²SCAN+rVV10": {"on_each_member's_sign": {"agree": 4, "disagree": 0}, "on_each_pair's_order": {"agree": 0, "disagree": 0, "too_close_to_tell": 6}, "mean_difference": -0.202, "mean_absolute_difference_as_percent_of_the_mean_size": 45.8, "mean_absolute_difference_in_changes_between_members_as_percent_of_their_mean_size": null}}}]}